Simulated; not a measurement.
{"formula": "CaGeO3", "space_group": "I4_1/a", "property": "point defect", "of": {"defect": "Li on Ca's site", "site": ["Ca", "8c", 0, 0, 0]}, "method": {"name": "r²SCAN supercell at one k-point, searched from several starting structures in PBEsol, corrected for its size, and set against HSE06's band edges", "program": "VASP 6.6.1, with our DFT code for the band edges and the permittivity, and pydefect 0.10.1 for the correction", "known_error": "Twenty-four acceptors' levels were 0.26 eV from measured ones on average, and mostly too deep, and localised holes were up to 0.8 eV too deep; formation energies were 0.5 eV off for Schottky and Frenkel pairs, nearly all in halides, and a like calculation of neutral oxygen vacancies was 0.8 eV off."}, "notes": ["The remaining notes are on the crystal's structure and ground state.", "The measured crystal that matches it was made under high pressure, and may be only metastable at normal pressure.", "The gap in r²SCAN is typically 20 to 30% too narrow, by our tests."], "caution": "Some of these results are doubtful; see the notes after them.", "structure": {"origin_choice": 2, "cell": {"a": 12.519, "c": 12.363}, "sites": [["Ca", "8c", 0, 0, 0], ["Ca", "8e", 0, 0.25, 0.373], ["Ca", "16f", 0.1244, 0.0034, 0.2473], ["Ge", "4a", 0, 0.25, 0.125], ["Ge", "4b", 0, 0.25, 0.625], ["Ge", "8d", 0, 0, 0.5], ["Ge", "16f", 0.1266, 0.0148, 0.7429], ["O", "16f", 0.0305, 0.0666, 0.8292], ["O", "16f", 0.0406, 0.1468, 0.5346], ["O", "16f", 0.0423, 0.4569, 0.3606], ["O", "16f", 0.0677, 0.3332, 0.0331], ["O", "16f", 0.1391, 0.4739, 0.5563], ["O", "16f", 0.1717, 0.0384, 0.0503]], "relaxed_in": "r²SCAN", "starting_structure": "a measured one from the Crystallography Open Database"}, "values": {"host_band_gap_eV": 4.58, "stable_charges": null, "transition_levels": [{"charges": "+3/+2", "above_valence_band_eV": 0.49, "below_conduction_band_eV": 4.09}, {"charges": "+2/+1", "above_valence_band_eV": null, "below_conduction_band_eV": null}, {"charges": "+1/0", "above_valence_band_eV": null, "below_conduction_band_eV": null}, {"charges": "0/-1", "above_valence_band_eV": 1.53, "below_conduction_band_eV": 3.05, "kind": "hole localised at the defect"}], "formation_energy_with_fermi_level_at_valence_band_top_eV": {"+3": 0.32, "+2": 0.81, "+1": null, "0": 1.8, "-1": 3.33}, "formation_energy_with_fermi_level_in_mid_gap_eV": 1.04, "growth_for_these_energies": {"favours_the_defect": "most", "chemical_potentials_from_elements_at_0_K_eV": {"Li": -3.03, "Ca": -5.98}, "in_equilibrium_with": ["O₂ gas at 1000 K and 1 bar", "solid CaGe₂O₅ from the Materials Project", "solid Li₂GeO₃ from the Materials Project"]}, "unpaired_electrons": {"+3": 0, "+2": 1, "+1": 0, "0": 1, "-1": 0}, "capture_of_a_carrier": {"charge_before": 0, "captures": "electron", "zero_phonon_line_eV": 3.05, "relaxation_energy_eV": 1.22, "mean_phonon_energy_meV": 54, "huang_rhys_factor": 22.3, "classical_barrier_to_nonradiative_capture_eV": 0.69, "emission_peak_if_radiative_eV": 1.83, "emission_width_at_300_K_eV": 0.69}}, "ground_state": {"method": "r²SCAN", "program": "our DFT code", "energy_above_hull_meV_per_atom": 0, "magnetic_order": "none"}, "notes_on_the_results": {"notes": ["Charges from +3 to −1 were calculated, in a supercell of 80 atoms whose images lie 10.8 Å apart. There, at one mean-value k-point, away from Γ, VASP relaxed 21 defect structures with PBEsol, and then, with r²SCAN, the best at each charge that the defect held. A relaxation stops, often at its first step in the second functional, once it is predicted to gain under 4 meV more in the first or 8 meV in the second, and that gain is counted. One that runs out of steps may have up to 50 meV left. The size correction (after Kumagai and Oba) uses a static permittivity of 10.0 to 10.4 by axis. Of three sites it is on the one that is lowest at a charge of −1, by 0.15 and 0.33 eV in PBEsol. Its other charges were started only there, and on another site its levels may differ.", "Aligned by the mean electrostatic potential, HSE06's valence-band top lies 0.81 eV below r²SCAN's, and its conduction-band bottom 0.34 eV above r²SCAN's, whose gap is 3.42 eV with the supercell's settings. Unless it is said below, a deep level stays put while those edges move, so its depth changes by that edge's shift.", "The charges' crossing (+2/−1) lies 0.84 eV above the valence-band top. At the level (0/−1) the hole is localised on a single O (one with 2 Ca, 1 Ge and 1 Li neighbours). Its energy is taken from the orbital that it empties, in the distorted cell with that orbital filled, since r²SCAN would spread it out, and moves with the valence-band top from r²SCAN to HSE06.", "At a charge of −1, it has 6 O at 2.18 to 2.24 Å, where Ca had 6 O at 2.29 Å. At a charge of +2, with one unpaired electron and 79% of the atoms' spin on two O, it has 4 O at 1.91 to 2.00 Å, where Ca had 6 O at 2.29 Å (of which 2 O are now 2.54 to 2.62 Å away), and lies 0.6 Å off the site, and one O atom has moved 1.9 Å off its site, and two O have formed a bond of 1.41 Å. At a charge of +3, it has 4 O at 1.88 to 2.01 Å, where Ca had 6 O at 2.29 Å (of which 2 O are now 2.59 to 2.62 Å away), and lies 0.8 Å off the site, and one O atom has moved 2.0 Å off its site, and two O have formed a bond of 1.45 Å. At a charge of 0 the defect has the localised hole. 72% of its orbital is on one O, with 19% in all on two more O nearby. The first O's bond to Ge, of 1.76 Å, lengthens by 0.06 Å, its bond to Li, of 2.18 Å, lengthens by 0.25 Å, and its 2 bonds to Ca, of 2.26 to 2.32 Å, lengthen by 0.18 Å.", "At a charge of +1 it or the atoms near it can rearrange, but the best such structure that was found misses being stable by 0.64 eV where it comes nearest: it has 5 O at 1.93 to 2.46 Å, where Ca had 6 O at 2.29 Å (of which 1 O is now 2.64 Å away), and lies 0.4 Å off the site, and one O atom has moved 1.8 Å off its site, and two O have formed a bond of 1.51 Å.", "At a charge of 0 the defect can capture an electron from the conduction-band bottom, which frees 3.05 eV. The atoms then move, by 2.4 amu^½ Å in mass-weighted distance, and give 1.22 eV to phonons, so the emission peaks at 1.83 eV. Of that relaxation, 0.36 eV is the correction for the cell's size, mostly for the ions' polarisation beyond it. The motion and its forces are only those within the cell. By the forces that set off that motion, the phonons' mean energy is 54 meV, and so the Huang–Rhys factor is 22. That makes the band 0.61 eV wide at half its height in the cold, and 0.69 eV at 300 K. The two states' parabolas cross 0.69 eV up, which is the classical barrier to capture without light. Any error in HSE06's gap passes into these energies. Stiff modes rule the phonons' mean energy, so the Huang–Rhys factor is a lower bound. In our tests in GaN, this method's emission peaks were 0.15 to 0.9 eV too low.", "The closed shell at a charge of +1 came out unstable beside a stable open one, from whose structure it wasn't started. So a lower form or spin of it may have been missed, and its energy and levels aren't settled. By this method a hole also traps itself in the perfect crystal, by 0.90 eV, so no more than the rest of its depth binds it to the defect.", "These numbers aren't settled, and are only for information. The charges that came out stable are +3, +2, 0 and −1. With the Fermi level at the valence-band top, the formation energy came out at 1.94 eV at a charge of +1. Counted from the valence-band top, the runs put the level (+2/0) at 0.49 eV.", "O₂ is taken as no richer than at 1000 K and 1 bar, and all else is at 0 K. With the Fermi level less than 1.25 eV below the conduction-band bottom its energy is below zero, so it would form until it had pushed the Fermi level back.", "The level (+3/+2) lies inside r²SCAN's own valence band, and would leave the gap if it moved with that edge to HSE06's. By this method, the last hole at a charge of +3 is bound hardly more deeply, if at all, than one that traps itself in the perfect crystal, which gains 0.90 eV with its self-interaction avoided. So it may belong or pass to the host, and that charge may not be stable. This Li has no valence electron left to give once the defect's charge is −1, so at +3 the further holes are on the host's atoms. Only the nearest neighbours are listed, so longer bonds may be left out. HSE06 often makes so wide a gap too narrow, by a few tenths of an eV or, in the widest, by over 2 eV, so levels may lie further from one edge or both than is given, and one just inside the true gap may be missed. The edges' error also passes into the formation energies of charged states, and of those with a shallow or localised carrier."]}, "run_times": {"this_property": ["Our DFT code, r²SCAN single point (80 atoms, 16 k-points): 16 s on 16 vCPUs (AMD EPYC).", "Our DFT code, HSE06 single point (80 atoms, 4 k-points): 3.2 min on 32 vCPUs (AMD EPYC).", "Our DFT code, r²SCAN single point with band energies (80 atoms, 3×3×3 k-mesh, bands at 4 k-points): 24 s on 16 vCPUs (AMD EPYC).", "Our DFT code, r²SCAN DFPT Γ-point phonons, permittivity and Born charges with their ground state (80 atoms, 16 k-points, further k-points of its own for the field's response): 5.7 min on 16 vCPUs (AMD EPYC).", "pydefect, finite-size charge corrections, 30 runs: 2 to 4 s each on 4 vCPUs, summing to 65 s.", "Its runs, timed or not, include those on the perfect crystal, and any on an element, but not those behind its hull of competing phases."]}}